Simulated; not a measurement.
{"formula": "CaCuMg14O16", "space_group": "Pmmm", "property": "Bader charges", "method": {"name": "r²SCAN+U (U = 3 eV on Cu), with Bader's analysis of the density", "program": "our DFT code", "known_error": "In our tests on over 100 crystals, our DFT code's and VASP's mean charges of an element differed by 0.01 e in the median, and by about 0.3 e at most, in perchlorates, where our DFT code's match a calculation with all the electrons."}, "notes": ["Sites are numbered by element in the order of the structure's list, and are given only where an element's atoms differ by 0.05 e or more.", "A Bader charge is not an oxidation state: in a salt it's usually smaller, and in an alloy it also counts how the atoms share the space.", "Our own script averages the atoms' charges, and gives any maximum of the density on a bond between two like atoms of a non-metal or metalloid to those atoms.", "The remaining notes are on the crystal's structure and ground state.", "In our tests on ten oxides and oxychlorides of divalent Cu, the gap in r²SCAN with a U missed measured ones by 0.4 eV on average, and was from 1.0 too narrow to 0.4 too wide.", "r²SCAN+U can choose the wrong magnetic order, or give one to a crystal that really has none."], "structure": {"cell": {"a": 4.273, "b": 8.414, "c": 8.571}, "sites": [["Ca", "1a", 0, 0, 0], ["Cu", "1e", 0, 0.5, 0], ["Mg", "1c", 0, 0, 0.5], ["Mg", "1g", 0, 0.5, 0.5], ["Mg", "2o", 0.5, 0.2578, 0], ["Mg", "2p", 0.5, 0.2511, 0.5], ["Mg", "2s", 0.5, 0, 0.2562], ["Mg", "2t", 0.5, 0.5, 0.2512], ["Mg", "4u", 0, 0.2551, 0.2551], ["O", "1b", 0.5, 0, 0], ["O", "1d", 0.5, 0, 0.5], ["O", "1f", 0.5, 0.5, 0], ["O", "1h", 0.5, 0.5, 0.5], ["O", "2m", 0, 0.2679, 0], ["O", "2n", 0, 0.2503, 0.5], ["O", "2q", 0, 0, 0.2626], ["O", "2r", 0, 0.5, 0.2623], ["O", "4v", 0.5, 0.2501, 0.2491]], "relaxed_in": "r²SCAN+U (U = 3 eV on Cu)", "starting_structure": "a calculated one from the Materials Project"}, "values": {"mean_charges_e": {"Ca": 1.48, "Cu": 1.16, "Mg": 1.74, "O": -1.69}, "charges_of_unlike_sites_e": {"O1": -1.64, "O2": -1.74, "O3": -1.57, "O4": -1.74, "O5": -1.57, "O6": -1.74, "O7": -1.7, "O8": -1.69, "O9": -1.75}, "mean_basin_volumes_Å3": {"Ca": 9.7, "Cu": 8.7, "Mg": 4.6, "O": 14.1}}, "ground_state": {"method": "r²SCAN+U", "program": "our DFT code", "energy_above_hull_meV_per_atom": 44, "magnetic_order": "antiferromagnetic"}, "run_times": {"this_property": ["Our DFT code, r²SCAN+U single point with Bader charges (64 atoms, 81 k-points, spin-polarised): 66 s on 16 vCPUs (AMD EPYC)."]}}